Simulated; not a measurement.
{"formula": "Sr5Nb4O15", "space_group": "P-3c1", "property": "relaxed structure and ground state", "method": {"name": "r²SCAN+D4", "program": "dft", "in_general": "The crystal is relaxed with density functional theory in a plane-wave PAW code, using r²SCAN+D4, with spin. That is r²SCAN, a meta-GGA functional, with the D4 correction for dispersion forces. DFT starts from a learned potential's guess (PET-MAD or PET-OMat) where that lies near the starting structure, and from the starting structure too where the guess goes far. A few collinear magnetic orders are tried wherever a moment survives, and the relaxation keeps the starting symmetry unless such an order lowers it. All this is at 0 K, for perfectly ordered crystals, without zero-point energy, spin–orbit coupling or a Hubbard U. D4 adds an attraction between pairs of atoms, whose strength goes by their elements, their numbers of neighbours and their estimated charges, and a term for triples. For many elements the pairs' strength can change abruptly with the number of neighbours, which put steps of up to 40 meV per atom in the energies of their measured crystals as we scaled the cells. Such steps turned up with Be, Na, Mg, K, Ca, Cr, Mn, Fe, Co, Ni, Rb, Sr, Tc, Ru, Pd, In, Sn, Cs, Ba, Eu, Re, Os, Tl and Pb, though seldom with some of them. Smaller ones, of up to about 7 meV per atom, also turned up with some of the other elements, most often Mo and W."}, "notes": ["The dispersion term of r²SCAN+D4 can change abruptly with an atom's number of neighbours. As we scaled measured crystals' cells, this put steps of up to 14 meV per atom in the energies of some with Sr. We didn't check this crystal or its elements' references for such a step. One could make its cell and energy wrong."], "values": {"volume_Å3_per_atom": 13.23, "density_g_per_cm3": 5.49, "formation_energy_eV_per_atom": -3.261, "band_gap_eV": 3.43, "least_direct_gap_eV": 3.46, "magnetic_order": "none"}, "structure": {"cell": {"a": 5.662, "c": 22.883}, "sites": [["Sr", "2a", 0, 0, 0.25], ["Sr", "4d", "1/3", "2/3", 0.0298], ["Sr", "4d", "1/3", "2/3", 0.3585], ["Nb", "4c", 0, 0, 0.0904], ["Nb", "4d", "1/3", "2/3", 0.1971], ["O", "6f", 0.4565, 0, 0.25], ["O", "12g", 0.1026, 0.3327, 0.4446], ["O", "12g", 0.1193, 0.3319, 0.6538]], "relaxed_in": "r²SCAN+D4", "starting_structure": "a measured one from the Crystallography Open Database", "before_relaxation": {"space_group": "P-3c1", "cell": {"a": 5.666, "c": 22.968}, "sites": [["Sr", "2a", 0, 0, 0.25], ["Sr", "4d", "1/3", "2/3", 0.0311], ["Sr", "4d", "1/3", "2/3", 0.3578], ["Nb", "4c", 0, 0, 0.0908], ["Nb", "4d", "1/3", "2/3", 0.1972], ["O", "6f", 0.4639, 0, 0.25], ["O", "12g", 0.1096, 0.3327, 0.4443], ["O", "12g", 0.1252, 0.3339, 0.6535]]}}, "measured": ["Measured at an unlisted temperature: a = 5.666 Å and c = 22.968 Å (Teneze et al., Zeitschrift für Kristallographie - New Crystal Structures 215, 11, 2000; COD 8101224). The relaxed volume is 0.5% smaller. In the measured cell, the relaxed fractional coordinates put every atom within 0.05 Å of its measured place."], "notes_on_the_results": {"notes": ["Relaxed Sr₅Nb₄O₁₅: space group P-3c1, 48 atoms in the primitive cell, 13.23 Å³ per atom, 5.49 g/cm³", "Neighbours: Sr1 has 12 O (3 at 2.58, 6 at 2.75 and 3 at 3.08 Å) [SrO₁₂ cuboctahedron]. Sr2 has 12 O (6 at 2.54 to 2.57 and 6 at 3.25 to 3.29 Å) [distorted SrO₁₂ anticuboctahedron]. Sr3 has 12 O (6 at 2.58 to 2.59 and 6 at 2.98 to 3.11 Å) [distorted SrO₁₂ cuboctahedron]. Nb1 has 6 O (3 at 1.85 and 3 at 2.20 Å) [NbO₆ octahedron, uneven bonds, angles 81 to 103°]. Nb2 has 6 O (3 at 1.94 and 3 at 2.05 Å) [NbO₆ octahedron, angles 87 to 96°]. O1 has 2 Nb at 2.05 Å (166° apart) and 4 Sr (1 at 2.58, 2 at 2.98 and 1 at 3.08 Å). O2 has 1 Nb at 1.85 Å and 3 Sr (1 at 2.54, 1 at 2.57 and 1 at 2.59 Å). O3 has 2 Nb at 1.94 and 2.20 Å (162° apart) and 4 Sr (2 at 2.58 to 2.75 and 2 at 3.11 to 3.29 Å). The shortest Sr–Nb distance is 3.47 Å and Sr–Sr 3.54 Å.", "Formation energy: −3.261 eV per atom, from fcc Sr (space group Fm-3m, ferromagnetic in r²SCAN+D4, unlike the real metal; the moments lower it by about 8 meV per atom), bcc Nb (space group Im-3m) and O₂ molecules.", "Magnetism: no moments survive from a start with parallel spins.", "Band gap (r²SCAN+D4): 3.43 eV, indirect, from M to Γ. The least direct gap is 3.46 eV, at Γ."]}, "run_times": {"this_calculation": ["The learned potential PET-MAD, first guess at the structure, which DFT may not use (48 atoms): 15 s on 4 vCPUs (AMD EPYC).", "r²SCAN+D4 single point, 2 runs (48 atoms): 11 s (98 k-points) and 12 s (16 k-points, spin-polarised) on 16 vCPUs (AMD EPYC).", "r²SCAN+D4 relaxation (48 atoms, 16 k-points, 7 steps): 14 s on 16 vCPUs (AMD EPYC).", "r²SCAN+D4 single point with band energies, 3 runs (48 atoms, 16 k-points): from 8 s (bands at 6 k-points) to 14 s (bands at 34 k-points) on 16 vCPUs (AMD EPYC), summing to 34 s.", "Together these used 20 vCPU-minutes."]}}